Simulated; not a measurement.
{"formula": "K4NiF6", "space_group": "R-3c", "property": "Bader charges", "method": {"name": "r²SCAN+U (U = 2.4 eV on Ni), with Bader's analysis of the density", "program": "our DFT code", "known_error": "In our tests on over 100 crystals, our DFT code's and VASP's mean charges of an element differed by 0.01 e in the median, and by about 0.3 e at most, in perchlorates, where our DFT code's match a calculation with all the electrons."}, "notes": ["A Bader charge is not an oxidation state: in a salt it's usually smaller, and in an alloy it also counts how the atoms share the space.", "Our own script averages the atoms' charges, and gives any maximum of the density on a bond between two like atoms of a non-metal or metalloid to those atoms.", "The remaining notes are on the crystal's structure and ground state.", "In our tests on five chlorides and bromides, the gap in r²SCAN with a U was up to 1.5 eV too narrow. We have tested no fluoride, whose gap may be several eV too narrow.", "r²SCAN+U can choose the wrong magnetic order, or give one to a crystal that really has none."], "caution": "The crystal's structure or ground state is in some doubt; see the notes after the results.", "values": {"mean_charges_e": {"K": 0.88, "Ni": 1.44, "F": -0.83}, "mean_basin_volumes_Å3": {"K": 19.0, "Ni": 8.7, "F": 15.5}}, "structure": {"cell": {"a": 9.967, "c": 12.504}, "sites": [["K", "6a", 0, 0, 0.25], ["K", "18e", 0.3664, 0, 0.25], ["Ni", "6b", 0, 0, 0], ["F", "36f", 0.0234, 0.177, 0.4058]], "relaxed_in": "r²SCAN+U (U = 2.4 eV on Ni)", "starting_structure": "a calculated one from the Alexandria database"}, "ground_state": {"method": "r²SCAN+U", "program": "our DFT code", "energy_above_hull_meV_per_atom": 11, "magnetic_order": "ferromagnetic", "kind_of_order_is_decided_in_this_method": false}, "notes_on_the_results": {"notes": ["The remaining notes are on the crystal's structure and ground state.", "The magnetic order is undecided, since the lowest states are too close to rank with confidence."]}, "run_times": {"this_property": ["Our DFT code, r²SCAN+U single point with Bader charges (22 atoms, 108 k-points, spin-polarised): 30 s on 16 vCPUs (Intel Xeon)."]}}